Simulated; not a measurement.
{"formula": "LaMoO4", "space_group": "I4_1/a", "property": "phonon spectrum", "method": {"name": "harmonic phonons by finite displacements in r²SCAN+U", "program": "Our DFT code for the forces and phonopy 4.13 for the interpolation, with our own scripts for the force constants and sums", "known_error": "In our tests of r²SCAN, 11 of 136 crystals with a measured structure had an imaginary mode, and in 7 crystals whose lowest mode was at 20i to 73i cm⁻¹, VASP's lay within 9 cm⁻¹ of it."}, "notes": ["The LO–TO splitting is from Born charges and ε∞ found by perturbation theory in our DFT code with PBEsol+U, on the crystal as relaxed in PBEsol+U, with a U of 4.38 eV on Mo, so the longitudinal modes and the highest frequency are less sure than the rest.", "The zone's boundary is listed only where a wave doubles the cell.", "A negative frequency is an imaginary one.", "Wavevectors q are in the reciprocal axes of the conventional cell.", "The remaining notes are on the crystal's structure and ground state.", "The gap in r²SCAN+U may be too narrow, but a U on Mo or W can also open a gap in a crystal that is really a metal.", "r²SCAN+U can choose the wrong magnetic order, or give one to a crystal that really has none.", "A U can give moments to a compound with one d electron that really has none, as it does the metal SrVO₃, and VO₂, whose ions really pair."], "caution": "Some of these results are doubtful; see the notes after them.", "structure": {"origin_choice": 2, "cell": {"a": 5.411, "c": 11.665}, "sites": [["La", "4a", 0, 0.25, 0.125], ["Mo", "4b", 0, 0.25, 0.625], ["O", "16f", 0.1552, 0.0019, 0.2963]], "relaxed_in": "r²SCAN+U (U = 2.7 eV on Mo)", "starting_structure": "a calculated one from the Alexandria database"}, "values": {"has_imaginary_modes": true, "most_imaginary_frequency_cm-1": -28, "most_imaginary_at": "q = (1/2, 1/6, 0)", "highest_frequency_cm-1": 818, "optical_frequencies_at_gamma_cm-1": [73, 94, 114, 114, 140, 140, 147, 147, 164, 164, 183, 186, 186, 250, 274, 274, 293, 296, 310, 310, 357, 357, 374, 377, 459, 599, 655, 661, 661, 671, 671, 790, 814], "frequencies_at_zone_boundary_cm-1": {"q = (1/2, 0, 1/2)": [16, 24, 94, 105, 111, 125, 132, 133, 145, 152, 156, 170, 177, 178, 203, 208, 244, 250, 270, 289, 323, 324, 339, 354, 368, 374, 381, 418, 613, 616, 664, 672, 704, 801, 802, 806], "q = (0, 0, 1)": [61, 61, 82, 82, 83, 83, 115, 115, 136, 136, 158, 158, 185, 185, 207, 207, 240, 240, 292, 292, 343, 343, 348, 348, 352, 352, 414, 414, 660, 660, 673, 673, 711, 711, 799, 799], "q = (1/2, 1/2, 0)": [71, 71, 94, 94, 109, 109, 123, 123, 137, 137, 169, 169, 181, 181, 187, 187, 264, 264, 272, 272, 322, 322, 349, 349, 365, 365, 391, 391, 627, 627, 677, 677, 739, 739, 803, 803]}, "dispersion_cm-1": {"(ζ, 0, 0)": {"ζ = 0": [0, 0, 0, 73, 94, 114, 114, 140, 147, 147, 162, 164, 165, 183, 186, 218, 250, 274, 274, 293, 296, 310, 350, 357, 357, 374, 377, 459, 599, 655, 661, 671, 671, 790, 808, 814], "ζ = 1/2*": [18, 41, 78, 102, 110, 125, 129, 138, 147, 153, 154, 168, 174, 185, 204, 206, 225, 263, 279, 287, 320, 330, 339, 358, 363, 373, 378, 419, 615, 616, 664, 670, 706, 801, 802, 807], "ζ = 1": [61, 61, 82, 82, 83, 83, 115, 115, 136, 136, 158, 158, 185, 185, 207, 207, 240, 240, 292, 292, 343, 343, 348, 348, 352, 352, 414, 414, 660, 660, 673, 673, 711, 711, 799, 799]}, "(ζ, ζ, 0)": {"ζ = 0": [0, 0, 0, 73, 94, 114, 114, 140, 147, 147, 162, 164, 165, 183, 186, 218, 250, 274, 274, 293, 296, 310, 350, 357, 357, 374, 377, 459, 599, 655, 661, 671, 671, 790, 808, 814], "ζ = 1/4*": [34, 56, 76, 85, 108, 115, 138, 139, 140, 146, 155, 160, 174, 192, 202, 212, 220, 272, 282, 283, 294, 320, 350, 360, 362, 368, 373, 428, 622, 632, 662, 677, 686, 797, 801, 808], "ζ = 1/2": [71, 71, 94, 94, 109, 109, 123, 123, 137, 137, 169, 169, 181, 181, 187, 187, 264, 264, 272, 272, 322, 322, 349, 349, 365, 365, 391, 391, 627, 627, 677, 677, 739, 739, 803, 803]}, "(0, 0, ζ)": {"ζ = 0": [0, 0, 0, 73, 113, 114, 114, 140, 140, 147, 147, 165, 183, 186, 186, 250, 255, 274, 274, 293, 296, 310, 310, 357, 357, 377, 416, 459, 655, 661, 661, 671, 671, 734, 790, 814], "ζ = 1/2*": [37, 37, 64, 80, 101, 101, 105, 127, 127, 151, 151, 159, 191, 191, 194, 232, 251, 251, 267, 299, 313, 329, 329, 356, 356, 370, 413, 440, 659, 659, 674, 674, 677, 729, 792, 810], "ζ = 1": [61, 61, 82, 82, 83, 83, 115, 115, 136, 136, 158, 158, 185, 185, 207, 207, 240, 240, 292, 292, 343, 343, 348, 348, 352, 352, 414, 414, 660, 660, 673, 673, 711, 711, 799, 799]}}, "density_of_states": {"bin_width_cm-1": 50, "percent_of_modes": [3, 8, 15, 15, 6, 9, 8, 12, 2, 0, 0, 0, 5, 7, 2, 4, 4], "percent_imaginary": 0.4}, "mean_frequency_cm-1": null, "zero_point_energy_meV_per_atom": null, "vibrational_entropy_J_per_K_mol_atoms": null, "isochoric_heat_capacity_J_per_K_mol_atoms": null}, "ground_state": {"method": "r²SCAN+U", "program": "our DFT code", "energy_above_hull_meV_per_atom": 24, "magnetic_order": "ferromagnetic", "kind_of_order_is_decided_in_this_method": false}, "notes_on_the_results": {"notes": ["The force constants are from frozen waves at 4 distinct wavevectors, on a superlattice that is at least 10 Å across. One more wave was calculated, where the interpolation was imaginary.", "There are imaginary modes at 1 of the 5 wavevectors that were calculated. The lowest calculated mode is 28i cm⁻¹ at q = (1/2, 1/6, 0). It has 41% of its kinetic energy on Mo, 30% on La and 28% on O. So the crystal would distort at 0 K, unless zero-point motion prevents it. Heat can make such a structure stable, which harmonic phonons can't show.", "The optical frequencies at Γ are without the shift of the longitudinal modes, which takes none above the highest.", "The sums over the modes don't count as values, since they need every mode to be real. With every imaginary mode, which is 0.4% of all, taken as a real one of the same size, the sums over the zone give a mean frequency of 326 cm⁻¹, a zero-point energy of 60.6 meV per atom, and at 298 K an entropy of 23.7 and a heat capacity of 19.7 J/(K·mol of atoms). The lowest gap in the spectrum runs from 459 to 599 cm⁻¹.", "The forces are those of its calculated ferromagnetic order at 0 K.", "The dispersion's lines are in the reciprocal axes of the conventional cell, and run from Γ up to the wave that doubles the primitive cell. A point with * is interpolated, which is least sure for the lowest branches, and can make a real mode imaginary. At ζ = 0 the longitudinal modes have their shift for that direction. Here the interpolation may well make the lowest modes too soft.", "The remaining notes are on the crystal's structure and ground state.", "Another structure of this formula, one from Alexandria in space group C2/c, lies 14 meV per atom below the crystal.", "The magnetic order is undecided, since the lowest states are too close to rank with confidence.", "The gap depends on the order: in r²SCAN+U and on the same k-points, another state, with opposed spins and no net moment, has a gap that is 0.09 eV wider."]}, "run_times": {"this_property": ["Our DFT code, r²SCAN+U single point, 2 runs (12 atoms, spin-polarised): 21 s (128 k-points) and 29 s (144 k-points) on 4 vCPUs (AMD EPYC).", "Our DFT code, r²SCAN+U single point, 51 runs (spin-polarised): from 21 s (12 atoms, 128 k-points) to 5.3 min (72 atoms, 24 k-points) on 16 vCPUs (AMD EPYC), summing to 63 min.", "Our DFT code, PBEsol+U single point, 5 runs (12 atoms, spin-polarised): from 6 s (32 k-points, light settings) to 15 s (245 k-points) on 4 vCPUs (AMD EPYC), summing to 45 s.", "Our DFT code, PBEsol+U search for the lowest filling of the orbitals, 2 runs (12 atoms, 16 k-points, spin-polarised, light settings): 4 to 30 s each on 4 vCPUs (AMD EPYC).", "Our DFT code, PBEsol+U relaxation (12 atoms, 75 k-points, spin-polarised, 6 steps): 16 s on 4 vCPUs (AMD EPYC).", "Our DFT code, PBEsol+U single point with band energies (12 atoms, 245 k-points, bands at 82 k-points, spin-polarised): 10 s on 16 vCPUs (AMD EPYC).", "Our DFT code, PBEsol+U single point with band energies (12 atoms, 245 k-points, bands at 23 k-points, spin-polarised): 18 s on 4 vCPUs (AMD EPYC).", "Our DFT code, PBEsol+U DFPT permittivity and Born charges with their ground state (12 atoms, 128 k-points, 128-point k-mesh for the field's response in a reduced basis, 576-point k-mesh for the sum of the electric susceptibility, spin-polarised): 3.6 min on 16 vCPUs (AMD EPYC).", "phonopy, phonon spectrum and thermal properties from given force constants (12 atoms): 15 s on 4 vCPUs (Intel Xeon).", "phonopy, phonon density of states from given force constants (12 atoms): 7 s on 4 vCPUs (Intel Xeon).", "phonopy, phonon dispersion from given force constants (12 atoms): 1 s on 4 vCPUs (Intel Xeon).", "Together these used 18 vCPU-hours."]}}